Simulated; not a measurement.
{"series": "Permittivity and gap: a (hkl) superlattice of perovskite BaTiO₃ and BaZrO₃, with 2 and 2 planes of cations in turn, stress-free", "what_changes": "the layers' plane", "about": "These values are gathered from the members' own records, and the series may have further members that aren't given here. A pair of members is compared in the methods that have both. The methods disagree on it if two put it in opposite orders, each by more than any stated margin, and it's otherwise too close to tell if one is within that margin. Signs are counted likewise. A percentage is null where the mean size is within the margin. Agreement between methods doesn't show that they're right.", "quantities": [{"quantity": "1000 over the static permittivity normal to the layers", "methods_and_checks": ["DFT in VASP at 0 K, in small ordered cells, from structures that the learned potential PET-MAD proposed. Each functional has its own relaxations. A ferroelectric cell's permittivity is that of one frozen domain. So a dopant or strain that makes it more polar can lower it here, and yet raise it at room temperature, by bringing the Curie point nearer. No such permittivity has a check against measurements. Of the checks against measurements that bear on such cells, r²SCAN+rVV10 passed 2 and missed 2, as the members' records say. None was of a superlattice."], "members": [{"member": "(001)", "note": "By formal charges, its ions' shifts give a polarisation in µC/cm² of 17.8 in r²SCAN+rVV10, 17.9 in PBEsol and 16.2 in the LDA. Its own record lists a doubt.", "r²SCAN+rVV10": 18.1, "PBEsol": 16.4, "LDA": 17.9}, {"member": "(110)", "note": "By formal charges, its ions' shifts give a polarisation in µC/cm² of 14.9 in r²SCAN+rVV10, 15.7 in PBEsol and 14.7 in the LDA. Its own record lists a doubt.", "r²SCAN+rVV10": 13.4, "PBEsol": 11.1, "LDA": 13.3}, {"member": "(111)", "note": "By formal charges, its ions' shifts give a polarisation in µC/cm² of 7.6 in r²SCAN+rVV10, 8.2 in PBEsol and 0 in the LDA. Its own record lists a doubt.", "r²SCAN+rVV10": 9.6, "PBEsol": 6.0, "LDA": 7.9}], "agreement": {"margin": 0.4, "all methods": {"on_each_member's_sign": {"agree": 3, "disagree": 0}, "on_each_pair's_order": {"agree": 3, "disagree": 0}}, "PBEsol against r²SCAN+rVV10": {"on_each_member's_sign": {"agree": 3, "disagree": 0}, "on_each_pair's_order": {"agree": 3, "disagree": 0}, "mean_difference": -2.53, "mean_absolute_difference_as_percent_of_the_mean_size": 18.5, "mean_absolute_difference_in_changes_between_members_as_percent_of_their_mean_size": 22.4}, "LDA against r²SCAN+rVV10": {"on_each_member's_sign": {"agree": 3, "disagree": 0}, "on_each_pair's_order": {"agree": 3, "disagree": 0}, "mean_difference": -0.667, "mean_absolute_difference_as_percent_of_the_mean_size": 4.9, "mean_absolute_difference_in_changes_between_members_as_percent_of_their_mean_size": 18.8}}}, {"quantity": "1000 over the mean static permittivity", "methods_and_checks": ["DFT in VASP at 0 K, in small ordered cells, from structures that the learned potential PET-MAD proposed. Each functional has its own relaxations. A ferroelectric cell's permittivity is that of one frozen domain. So a dopant or strain that makes it more polar can lower it here, and yet raise it at room temperature, by bringing the Curie point nearer. No such permittivity has a check against measurements. Of the checks against measurements that bear on such cells, r²SCAN+rVV10 passed 2 and missed 2, as the members' records say. None was of a superlattice."], "members": [{"member": "(001)", "note": "By formal charges, its ions' shifts give a polarisation in µC/cm² of 17.8 in r²SCAN+rVV10, 17.9 in PBEsol and 16.2 in the LDA. Its own record lists a doubt.", "r²SCAN+rVV10": 25.7, "PBEsol": 23.2, "LDA": 24.8}, {"member": "(110)", "note": "By formal charges, its ions' shifts give a polarisation in µC/cm² of 14.9 in r²SCAN+rVV10, 15.7 in PBEsol and 14.7 in the LDA. Its own record lists a doubt.", "r²SCAN+rVV10": 15.2, "PBEsol": 13.0, "LDA": 15.4}, {"member": "(111)", "note": "By formal charges, its ions' shifts give a polarisation in µC/cm² of 7.6 in r²SCAN+rVV10, 8.2 in PBEsol and 0 in the LDA. Its own record lists a doubt.", "r²SCAN+rVV10": 3.9, "PBEsol": 2.8, "LDA": 2.8}], "agreement": {"margin": 0.4, "all methods": {"on_each_member's_sign": {"agree": 3, "disagree": 0}, "on_each_pair's_order": {"agree": 3, "disagree": 0}}, "PBEsol against r²SCAN+rVV10": {"on_each_member's_sign": {"agree": 3, "disagree": 0}, "on_each_pair's_order": {"agree": 3, "disagree": 0}, "mean_difference": -1.93, "mean_absolute_difference_as_percent_of_the_mean_size": 12.9, "mean_absolute_difference_in_changes_between_members_as_percent_of_their_mean_size": 6.4}, "LDA against r²SCAN+rVV10": {"on_each_member's_sign": {"agree": 3, "disagree": 0}, "on_each_pair's_order": {"agree": 3, "disagree": 0}, "mean_difference": -0.6, "mean_absolute_difference_as_percent_of_the_mean_size": 4.9, "mean_absolute_difference_in_changes_between_members_as_percent_of_their_mean_size": 6.0}}}, {"quantity": "the permittivity between fields of ±1 MV/cm normal to the layers", "methods_and_checks": ["DFT in VASP at 0 K, in small ordered cells, from structures that the learned potential PET-MAD proposed. Each functional has its own relaxations. Of the checks against measurements that bear on such cells, r²SCAN+rVV10 passed none and missed 1, as the members' records say. None was of a superlattice."], "members": [{"member": "(001)", "note": "Its own record lists a doubt.", "r²SCAN+rVV10": 54.7, "PBEsol": 60.2, "LDA": 55.2}, {"member": "(110)", "note": "Its own record lists a doubt.", "r²SCAN+rVV10": 73.1, "PBEsol": 85.8, "LDA": 74.3}, {"member": "(111)", "note": "Its own record lists a doubt.", "r²SCAN+rVV10": 115.0, "PBEsol": 131.0, "LDA": 114.0}], "agreement": {"margin": 3.4, "all methods": {"on_each_member's_sign": {"agree": 3, "disagree": 0}, "on_each_pair's_order": {"agree": 3, "disagree": 0}}, "PBEsol against r²SCAN+rVV10": {"on_each_member's_sign": {"agree": 3, "disagree": 0}, "on_each_pair's_order": {"agree": 3, "disagree": 0}, "mean_difference": 11.4, "mean_absolute_difference_as_percent_of_the_mean_size": 14.1, "mean_absolute_difference_in_changes_between_members_as_percent_of_their_mean_size": 17.4}, "LDA against r²SCAN+rVV10": {"on_each_member's_sign": {"agree": 3, "disagree": 0}, "on_each_pair's_order": {"agree": 3, "disagree": 0}, "mean_difference": 0.233, "mean_absolute_difference_as_percent_of_the_mean_size": 1.1, "mean_absolute_difference_in_changes_between_members_as_percent_of_their_mean_size": 3.6}}}, {"quantity": "the gap, in eV", "methods_and_checks": ["DFT in VASP at 0 K, in small ordered cells, from structures that the learned potential PET-MAD proposed. Each functional has its own relaxations, but for the hybrids and any G₀W₀, which are on the r²SCAN+rVV10 structures. Of the checks against measurements that bear on such cells, HSE06 passed 1 and missed none, as the members' records say. None was of a superlattice."], "members": [{"member": "(001)", "note": "Its own record lists a doubt.", "r²SCAN+rVV10": 3.19, "PBEsol": 2.74, "LDA": 2.69, "HSE06": 4.3, "dielectric-dependent hybrid": 4.51}, {"member": "(110)", "note": "Its own record lists a doubt.", "r²SCAN+rVV10": 2.75, "PBEsol": 2.32, "LDA": 2.33, "HSE06": 3.87, "dielectric-dependent hybrid": 4.03}, {"member": "(111)", "note": "Its own record lists a doubt.", "r²SCAN+rVV10": 2.74, "PBEsol": 2.34, "LDA": 2.28, "HSE06": 3.84, "dielectric-dependent hybrid": 3.92}], "agreement": {"margin": 0.02, "all methods": {"on_each_member's_sign": {"agree": 3, "disagree": 0}, "on_each_pair's_order": {"agree": 2, "disagree": 0, "too_close_to_tell": 1}}, "PBEsol against r²SCAN+rVV10": {"on_each_member's_sign": {"agree": 3, "disagree": 0}, "on_each_pair's_order": {"agree": 2, "disagree": 0, "too_close_to_tell": 1}, "mean_difference": -0.427, "mean_absolute_difference_as_percent_of_the_mean_size": 14.7, "mean_absolute_difference_in_changes_between_members_as_percent_of_their_mean_size": 11.1}, "LDA against r²SCAN+rVV10": {"on_each_member's_sign": {"agree": 3, "disagree": 0}, "on_each_pair's_order": {"agree": 2, "disagree": 0, "too_close_to_tell": 1}, "mean_difference": -0.46, "mean_absolute_difference_as_percent_of_the_mean_size": 15.9, "mean_absolute_difference_in_changes_between_members_as_percent_of_their_mean_size": 17.8}, "HSE06 against r²SCAN+rVV10": {"on_each_member's_sign": {"agree": 3, "disagree": 0}, "on_each_pair's_order": {"agree": 2, "disagree": 0, "too_close_to_tell": 1}, "mean_difference": 1.11, "mean_absolute_difference_as_percent_of_the_mean_size": 38.4, "mean_absolute_difference_in_changes_between_members_as_percent_of_their_mean_size": 4.4}, "dielectric-dependent hybrid against r²SCAN+rVV10": {"on_each_member's_sign": {"agree": 3, "disagree": 0}, "on_each_pair's_order": {"agree": 2, "disagree": 0, "too_close_to_tell": 1}, "mean_difference": 1.26, "mean_absolute_difference_as_percent_of_the_mean_size": 43.5, "mean_absolute_difference_in_changes_between_members_as_percent_of_their_mean_size": 31.1}}}]}